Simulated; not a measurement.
{"formula": "TlNiF3", "space_group": "P6_3/mmc", "property": "Raman spectrum", "method": {"name": "harmonic modes at Γ, from force constants by displacements in r²SCAN+U, and Raman tensors by perturbation theory in PBEsol, with Placzek's formula for a powder's areas at 532 nm and 300 K, off resonance", "program": "The DFT code, with our own scripts for the modes, their symmetries and their areas", "known_error": "In our tests on 11 magnets with a gap, ten of them with a U, half of 62 measured Raman lines were met within 1.2%, and nine in ten within 3.8%."}, "notes": ["Strongest means of largest area. Widths aren't calculated, and a narrow line may stand taller.", "At third order the DFT code takes a magnet only in a GGA without a U, whose gap is usually far too narrow, and the response may then be several times too large. So the lines' areas, the permittivity and any longitudinal frequency are unsettled, and nothing that rests on them counts as a value.", "Only a few kinds of bond are examined in naming a mode's motion, so it may also stretch others.", "Scattering by magnons is left out.", "The vibrations are calculated without spin–orbit coupling, which can shift them with such heavy atoms.", "The remaining notes are on the crystal's structure and ground state.", "In our tests on five chlorides and bromides, the gap in r²SCAN with a U was up to 1.5 eV too narrow. We have tested no fluoride, whose gap may be several eV too narrow.", "r²SCAN+U can choose the wrong magnetic order, or give one to a crystal that really has none."], "caution": "Some of these results are doubtful; see the notes after them.", "structure": {"cell": {"a": 5.857, "c": 14.327}, "sites": [["Tl", "2b", 0, 0, 0.25], ["Tl", "4f", "1/3", "2/3", 0.0949], ["Ni", "2a", 0, 0, 0], ["Ni", "4f", "1/3", "2/3", 0.6545], ["F", "6h", 0.5183, 0.0366, 0.25], ["F", "12k", 0.1658, 0.3316, 0.5794]], "relaxed_in": "r²SCAN+U (U = 2.4 eV on Ni)", "starting_structure": "a calculated one from the Materials Cloud three-dimensional crystals database, as copied in the data set Massive Atomic Diversity"}, "values": {"lines_allowed_by_symmetry": 19, "strongest_line_cm-1": null, "strongest_line_percent_of_area": null, "strongest_line_efficiency_1e-9_per_cm_per_sr": null, "total_efficiency_1e-9_per_cm_per_sr": null, "lines": [{"frequency_cm-1": 38, "symmetry": "E2g", "area_percent_of_strongest": null, "kinetic_energy_and_motion": "Tl 93%"}, {"frequency_cm-1": 51, "symmetry": "E1g", "area_percent_of_strongest": null, "kinetic_energy_and_motion": "Tl 96%"}, {"frequency_cm-1": 54, "symmetry": "A1g", "area_percent_of_strongest": null, "kinetic_energy_and_motion": "Tl 99%"}, {"frequency_cm-1": 57, "symmetry": "E2g", "area_percent_of_strongest": null, "kinetic_energy_and_motion": "Tl 100%"}, {"frequency_cm-1": 98, "symmetry": "E1g", "area_percent_of_strongest": null, "kinetic_energy_and_motion": "F 86%"}, {"frequency_cm-1": 104, "symmetry": "E2g", "area_percent_of_strongest": null, "kinetic_energy_and_motion": "F 78%, Ni 16%"}, {"frequency_cm-1": 127, "symmetry": "E2g", "area_percent_of_strongest": null, "kinetic_energy_and_motion": "F 77%, Ni 21%"}, {"frequency_cm-1": 193, "symmetry": "E1g", "area_percent_of_strongest": null, "kinetic_energy_and_motion": "F 57%, Ni 42%"}, {"frequency_cm-1": 195, "symmetry": "E2g", "area_percent_of_strongest": null, "kinetic_energy_and_motion": "F 100%"}, {"frequency_cm-1": 199, "symmetry": "E1g", "area_percent_of_strongest": null, "kinetic_energy_and_motion": "F 77%, Ni 23%"}, {"frequency_cm-1": 212, "symmetry": "A1g", "area_percent_of_strongest": null, "kinetic_energy_and_motion": "F 82%, Ni 18%"}, {"frequency_cm-1": 242, "symmetry": "E2g", "area_percent_of_strongest": null, "kinetic_energy_and_motion": "F 70%, Ni 29%"}, {"frequency_cm-1": 263, "symmetry": "E1g", "area_percent_of_strongest": null, "kinetic_energy_and_motion": "F 91%; stretches Ni–F"}, {"frequency_cm-1": 270, "symmetry": "A1g", "area_percent_of_strongest": null, "kinetic_energy_and_motion": "Ni 64%, F 35%"}, {"frequency_cm-1": 330, "symmetry": "E2g", "area_percent_of_strongest": null, "kinetic_energy_and_motion": "F 94%; stretches Ni–F"}, {"frequency_cm-1": 372, "symmetry": "E1g", "area_percent_of_strongest": null, "kinetic_energy_and_motion": "F 86%; stretches Ni–F"}, {"frequency_cm-1": 379, "symmetry": "E2g", "area_percent_of_strongest": null, "kinetic_energy_and_motion": "F 77%, Ni 23%; stretches Ni–F"}, {"frequency_cm-1": 421, "symmetry": "A1g", "area_percent_of_strongest": null, "kinetic_energy_and_motion": "F 88%; stretches Ni–F"}, {"frequency_cm-1": 508, "symmetry": "A1g", "area_percent_of_strongest": null, "kinetic_energy_and_motion": "F 94%; stretches Ni–F"}], "optical_modes_by_where_symmetry_allows_them": {"Raman": "5A1g + 6E1g + 8E2g", "infrared": "6A2u + 8E1u", "neither Raman nor infrared": "A1u + 2A2g + 6B1g + 2B1u + B2g + 6B2u + 7E2u"}, "mean_electronic_permittivity_in_PBEsol": null}, "ground_state": {"method": "r²SCAN+U", "program": "dft", "energy_above_hull_meV_per_atom": 0, "magnetic_order": "ferrimagnetic"}, "notes_on_the_results": {"notes": ["Its lines under 50 cm⁻¹ aren't counted among the strongest, in the shares or in the efficiencies. They lie close to the laser's own line, and their areas go nearly as the inverse square of an unsure frequency. As calculated, and in percent of the strongest line above 50 cm⁻¹, the area is 2 at 38 cm⁻¹.", "By the unsettled areas, the line of largest area above 50 cm⁻¹, at 379 cm⁻¹ and of symmetry E2g, has an efficiency of 101 × 10⁻⁹ per cm and steradian, and 18% of the area of all the lines above 50 cm⁻¹. Together, they have 570 × 10⁻⁹ per cm and steradian.", "The line at 263 cm⁻¹ is 84% as strong as the strongest, so a small error could make them change places.", "For the three strongest lines above 50 cm⁻¹ by the unsettled areas, the sites with at least 15% of the kinetic energy are: F2 (59%), Ni2 (23%) and F1 (18%) in the E2g line at 379 cm⁻¹; F1 (80%) in the E1g line at 263 cm⁻¹; F2 (92%) in the A1g line at 508 cm⁻¹. An element's sites are numbered in the structure's order.", "With a least direct gap of only 1.30 eV in PBEsol, the Raman strengths are rough, and in our test a gap of 1.2 eV gave ZnO the wrong strongest line. They grow fast as a gap narrows, so any error in the gap shows in them, and a laser of 2.33 eV that is near the real gap, or above it, gives other strengths, by resonance.", "A separate calculation of its harmonic spectrum, by frozen waves, found no imaginary mode at its own wavevectors."]}, "run_times": {"this_property": ["r²SCAN+U finite-difference Γ-point phonons with their ground state (30 atoms, 32 k-points, spin-polarised): 3.9 min on 16 vCPUs (AMD EPYC).", "PBEsol single point, 2 runs (30 atoms, 32 k-points, spin-polarised): 24 to 32 s each on 4 vCPUs (Intel Xeon).", "PBEsol single point (30 atoms, 147 k-points, spin-polarised): 20 s on 16 vCPUs (Intel Xeon).", "PBEsol DFPT Raman tensors and χ⁽²⁾ with their ground state (30 atoms, 32 k-points, 256-point k-mesh for the field's response in a reduced basis, spin-polarised): 97 min on 32 vCPUs (Intel Xeon).", "PBEsol single point with band energies, 3 runs (30 atoms, 147 k-points, spin-polarised): from 26 s (bands at 10 k-points) to 38 s (bands at 41 k-points) on 16 vCPUs (Intel Xeon), summing to 91 s.", "Together these used 54 vCPU-hours."]}}